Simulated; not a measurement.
{"formula": "BaGa2As2", "space_group": "P2/m", "property": "effective masses", "method": {"name": "r²SCAN+rVV10 without spin–orbit coupling or phonons, as the bare bands' conductivity masses, averaged over each edge's carriers at 300 K", "program": "The DFT code and BoltzTraP2 26.3.1"}, "notes": ["A carrier's mass is the harmonic mean over directions.", "The distance to the next band is the least at one k-point, among the states within 0.1 eV of the edge.", "Coordinates of k are in the reciprocal axes of the conventional cell."], "caution": "Some of these results are doubtful; see the notes after them.", "structure": {"cell": {"a": 9.833, "b": 4.101, "c": 12.779, "beta": 96.05}, "sites": [["Ba", "1a", 0, 0, 0], ["Ba", "1g", 0.5, 0, 0.5], ["Ba", "2n", 0.1942, 0.5, 0.2807], ["Ga", "2m", 0.1063, 0, 0.5654], ["Ga", "2m", 0.4032, 0, 0.0527], ["Ga", "2n", 0.2039, 0.5, 0.8267], ["Ga", "2n", 0.3943, 0.5, 0.7234], ["As", "2m", 0.0655, 0, 0.7595], ["As", "2m", 0.4545, 0, 0.2495], ["As", "2n", 0.2532, 0.5, 0.0228], ["As", "2n", 0.2555, 0.5, 0.5427]], "relaxed_in": "r²SCAN+rVV10", "starting_structure": "a guess, made by putting other elements into another crystal's structure, and relaxing or resizing it with learned potentials"}, "values": {"electron_mass_mₑ": 0.31, "electron_masses_by_direction_mₑ": {"along b": 0.14, "normal to the bc plane": 0.59, "along c": 1.1}, "electron_density_of_states_mass_mₑ": 0.61, "effective_density_of_conduction_states_at_300_K_per_cm3": 1.2e+19, "conduction_bottom_at": "Γ", "distance_to_the_next_conduction_band_eV": 0.09, "hole_mass_mₑ": 0.22, "hole_masses_by_direction_mₑ": {"at 17° from a": 0.11, "along b": 0.42, "at 17° from the normal to the ab plane": 0.56}, "hole_density_of_states_mass_mₑ": 0.26, "effective_density_of_valence_states_at_300_K_per_cm3": 3.3e+18, "valence_top_at": "zone-boundary point k = (0.5, 0, −0.5)", "distance_to_the_next_valence_band_eV": 0.54}, "ground_state": {"method": "r²SCAN+rVV10", "program": "dft", "energy_above_hull_meV_per_atom": 24, "magnetic_order": "none"}, "notes_on_the_results": {"notes": ["The conduction band comes within 0.02 eV of its bottom at the zone-boundary point k = (0.5, 0, −0.5) too.", "The gap of these bands, 0.28 eV, is well under HSE06's with spin–orbit coupling, 0.53, so a light band's mass is probably too light.", "The remaining notes are on the crystal's structure and ground state.", "The crystal lies 24 meV per atom above another structure of this formula, a measured one (COD 4316405) in space group P2_1/c.", "In r²SCAN+rVV10, a gap as narrow as this crystal's is often half the real one, or less."], "on_the_method": {"known_error": "These bands' gap is far from HSE06's, which our tests don't cover, and a light band's mass can then be off by a factor of two or more."}}, "run_times": {"this_property": ["r²SCAN+rVV10 single point with band energies, 6 runs (20 atoms, 48 k-points): from 21 s (bands at 39 k-points) to 64 s (bands at 320 k-points) on 16 vCPUs (AMD EPYC), summing to 4.6 min.", "BoltzTraP2, band interpolation and Boltzmann transport (20 atoms, 4 bands, 688 irreducible k-points): 17 s on 4 vCPUs (AMD EPYC).", "Together these used 74 vCPU-minutes."]}}